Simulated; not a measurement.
{"formula": "MgNb2O6", "space_group": "Pbcn", "property": "Seebeck coefficient against doping and temperature", "of": {"carriers": "electrons"}, "method": {"name": "Boltzmann equation at a constant relaxation time, on r²SCAN's bands with spin–orbit coupling", "program": "The DFT code and BoltzTraP2 26.3.1", "known_error": "In our only tests with gaps over 1 eV in r²SCAN, on three oxides and TiCoSb, whose gaps reach 2.2 eV, it fell short of all 14 measured coefficients, typically by a third. Our checks add no k-points between the lines that a note describes, so a value can occasionally be off by several times what they show, above all where many bands cross near an edge, as in a supercell."}, "notes": ["Each mass is that of one parabolic band with as many electrons and the same conductivity or Seebeck coefficient.", "The values without an axis are for grains of all orientations side by side.", "While one sign of carrier conducts, the coefficient depends on how the relaxation time changes with energy, and not on its length. The second set of values has scattering in proportion to the density of states, which in doped crystals missed measurements by more, nearly always falling short, and sometimes had the wrong sign.", "Doping only moves the Fermi level in the static crystal's bands, which is crude at 10²¹ per cm³. Phonon drag and polarons are left out, and whether the crystal can be so doped or so heated isn't calculated.", "The remaining notes are on the crystal's structure and ground state.", "In a wide-gap oxide of Ti, V, Nb, Ta, Mo or W, the gap in r²SCAN is typically 0 to 15% below the measured edge of absorption, by our tests."], "caution": "Some of these results are doubtful; see the notes after them.", "structure": {"cell": {"a": 14.218, "b": 5.716, "c": 5.028}, "sites": [["Mg", "4c", 0, 0.1655, 0.25], ["Nb", "8d", 0.1597, 0.3161, 0.748], ["O", "8d", 0.0793, 0.1154, 0.5904], ["O", "8d", 0.0958, 0.3948, 0.0714], ["O", "8d", 0.2444, 0.375, 0.4202]], "relaxed_in": "r²SCAN", "starting_structure": "a measured one from the Crystallography Open Database"}, "values": {"net_doping_per_cm3": [1e+18, 1e+19, 1e+20, 1e+21], "seebeck_coefficient_microvolt_per_K": {"300 K": [-761, -563, -366, -177], "600 K": [-832, -634, -436, -238], "900 K": [-867, -669, -470, -272]}, "seebeck_coefficient_with_scattering_by_density_of_states_microvolt_per_K": {"300 K": [-668, -470, -275, -104], "600 K": [-777, -579, -381, -188], "900 K": [-839, -641, -443, -248]}, "seebeck_coefficient_by_axis_microvolt_per_K": {"a": {"300 K": [-662, -463, -267, -88], "600 K": [null, null, null, null], "900 K": [null, null, null, null]}, "b": {"300 K": [-773, -575, -378, -190], "600 K": [-835, -636, -438, -240], "900 K": [-863, -664, -466, -267]}, "c": {"300 K": [-764, -565, -367, -171], "600 K": [-833, -634, -436, -239], "900 K": [-872, -674, -475, -277]}}, "conductivity_over_relaxation_time_1e18_per_ohm_m_s": {"300 K": [0.0042, 0.042, 0.41, 3.6], "600 K": [0.0023, 0.023, 0.22, 2.1], "900 K": [0.0015, 0.015, 0.15, 1.4]}, "conductivity_over_relaxation_time_by_axis_1e18_per_ohm_m_s": {"a": {"300 K": [0.00086, 0.0085, 0.079, 0.43], "600 K": [null, null, null, null], "900 K": [null, null, null, null]}, "b": {"300 K": [0.0057, 0.057, 0.56, 5.2], "600 K": [0.0033, 0.033, 0.33, 3.1], "900 K": [0.0022, 0.022, 0.22, 2.1]}, "c": {"300 K": [0.0059, 0.059, 0.59, 5.3], "600 K": [0.0032, 0.032, 0.32, 2.9], "900 K": [0.0021, 0.021, 0.21, 2.0]}}, "fermi_level_above_the_conduction_band_bottom_eV": {"300 K": [-0.16, -0.1, -0.04, 0.03], "600 K": [-0.4, -0.28, -0.16, -0.04], "900 K": [-0.66, -0.48, -0.3, -0.12]}, "conductivity_mass_in_electron_masses": {"300 K": [6.8, 6.8, 6.9, 7.8], "600 K": [12, 12, 13, 14], "900 K": [19, 19, 19, 20]}, "seebeck_mass_in_electron_masses": {"300 K": [7.9, 7.9, 8.0, 7.8], "600 K": [6.9, 6.9, 6.9, 6.6], "900 K": [6.0, 6.0, 6.0, 5.8]}, "highest_power_factor_over_relaxation_time_1e10_W_per_m_K2_s": {"300 K": 11, "600 K": 12, "900 K": 10}, "doping_at_that_power_factor_per_cm3": {"300 K": 1e+21, "600 K": 1e+21, "900 K": 1e+21}, "seebeck_coefficient_at_that_power_factor_microvolt_per_K": {"300 K": -180, "600 K": -238, "900 K": -272}, "gap_of_these_bands_eV": 4.11}, "ground_state": {"method": "r²SCAN", "program": "dft", "energy_above_hull_meV_per_atom": 0, "magnetic_order": "none"}, "notes_on_the_results": {"notes": ["The electrons are so heavy that they may hop rather than move in bands, which the calculation assumes.", "The bands have a gap of 4.11 eV, against a gap of 4.11 eV without spin–orbit coupling.", "The sums count the calculated bands' states within 1.2 eV of the band edges, with BoltzTraP2's limit on the Fermi function's argument (fd._FD_XMAX) set to 60. For the second set, our script finds the mean squared velocity at each energy in bins of 0.005 meV, on up to eight randomly shifted k-meshes.", "BoltzTraP2 interpolated the bands from 270 k-points that symmetry leaves distinct, and misses further points near the edges by about 1 meV. The crystal's lattice planes lie up to 14.2 Å apart, so each k-point near a band edge was put on a line of 16 across the zone, at right angles to those planes. As a check, the sums were repeated with lines of half as many, and with a Fourier series that is smoother from one line to the next, each time with other random shifts. That changes the given tables of Seebeck coefficients and conductivities by 5% or less, with a coefficient's size taken as at least 86 μV/K and at most 500. Any that it changes by over 5%, or doesn't give, is null, as is an axis's coefficient wherever its conductivity is. So is any mass or power factor that rests on one, or itself changes by over 10%, or whose best doping isn't settled.", "The highest power factor is sought among the dopings of 10¹⁷ to 10²¹ per cm³ that give the coefficient the carriers' own sign, and leave the Fermi level within 0.5 eV of the gap. At 600 and 900 K it is still rising at one of those limits."]}, "run_times": {"this_property": ["r²SCAN+SOC single point with band energies, 4 runs (36 atoms, 24 k-points): from 38 s (bands at 27 k-points) to 4.6 min (bands at 114 k-points) on 16 vCPUs, summing to 11 min.", "BoltzTraP2, band interpolation and Boltzmann transport, 3 runs (36 atoms, 41 bands): from 46 s (150 irreducible k-points) to 89 s (270 irreducible k-points) on 4 vCPUs (AMD EPYC), summing to 3.3 min.", "Together these used 3.0 vCPU-hours."]}}